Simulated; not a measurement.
{"formula": "Ca3RhGa3Ge2", "space_group": "P-62m", "property": "orbital make-up of the electronic states", "method": {"name": "r²SCAN, with Löwdin's projections of the states", "program": "our DFT code", "known_error": "In our tests on 61 crystals, our DFT code and VASP agreed within 0.05 eV on a centre and 1 point on a share nine times in ten, but another choice of orbitals often changes a share by 10 to 60% of itself, and typically moves a centre by 0.1 eV, or by 0.3 for an early metal's d and 0.7 for a metal's p."}, "notes": ["Our DFT code projects the states on free atoms' orbitals, made orthogonal by Löwdin's method, and our own script averages over energy, so counts and shares are approximate.", "A shell's centre is the mean energy of the middle 80% of its filled states, over all its element's atoms, and its marks are the means around their 10% and 90% points. Its count includes its share of the bonds, so a formally empty shell has one too.", "Energies are from the Fermi level, and states are counted down to −12 eV, or −17 for Ga 4s, Ga 4p, Ge 4s and Ge 4p. A shell may have gaps between its marks, so its centre is a mean and needn't be a level. Weight in a distant band can pull a mark far out, and the centre too.", "Densities of states are of both spins, and are converged to about 5%, except beside narrow peaks and in dips. Those at the Fermi level are averaged over about 0.1 eV, so beside a steep edge they take in its tail.", "The rest of the states lies in shells that aren't named, such as most elements' outer s, or in no orbital, as between the atoms. Most metals' empty p shells aren't projected on, so their neighbours' counts and shares take in part of that weight.", "The empty d shell of Ca is projected on for the shares, and not for the counts.", "The d shell of Ca is wide enough to take in part of the neighbours' states, so its weight at the Fermi level can be too high."], "structure": {"cell": {"a": 6.917, "c": 4.35}, "sites": [["Ca", "3f", 0.419, 0, 0], ["Rh", "1a", 0, 0, 0], ["Ga", "3g", 0.7701, 0, 0.5], ["Ge", "2d", "1/3", "2/3", 0.5]], "relaxed_in": "r²SCAN", "starting_structure": "a calculated one from the Alexandria database"}, "values": {"filled_shells": {"Rh 4d": {"electrons_per_atom": 8.5, "centre_eV": -2.04, "lower_mark_eV": -3.4, "upper_mark_eV": -1.1}, "Ga 4s": {"electrons_per_atom": 1.2, "centre_eV": -6.35, "lower_mark_eV": -9.4, "upper_mark_eV": -2.3}, "Ga 4p": {"electrons_per_atom": 2.3, "centre_eV": -3.03, "lower_mark_eV": -8.0, "upper_mark_eV": -0.4}, "Ge 4s": {"electrons_per_atom": 1.5, "centre_eV": -8.16, "lower_mark_eV": -9.7, "upper_mark_eV": -3.8}, "Ge 4p": {"electrons_per_atom": 3.5, "centre_eV": -2.02, "lower_mark_eV": -5.4, "upper_mark_eV": -0.6}}, "states_at_the_fermi_level_per_eV_per_atom": 0.63, "mean_states_per_eV_per_atom_in_ranges_from_the_fermi_level": {"−1.5 to 0 eV": 0.6, "−0.3 to 0 eV": 0.55, "0 to 0.3 eV": 0.44, "0 to 1.5 eV": 0.25}, "shares_at_the_fermi_level_percent": {"Ga 4p": 35, "Ca 3d": 26, "Ge 4p": 17, "Rh 4d": 11, "Ga 4s": 4, "Ge 4s": 1, "the rest": 6}, "states_at_the_fermi_level_per_eV_per_atom_of_its_element": {"Ca 3d": 0.48, "Rh 4d": 0.6, "Ga 4s": 0.079, "Ga 4p": 0.66, "Ge 4s": 0.02, "Ge 4p": 0.49}}, "ground_state": {"method": "r²SCAN", "program": "our DFT code", "energy_above_hull_meV_per_atom": 56, "magnetic_order": "none"}, "notes_on_the_results": {"notes": ["Within 1.5 eV of the Fermi level the density of states, per eV and atom and averaged over about 0.1 eV, is highest (1.03) at the lower end of that range. Within 1.5 eV of the Fermi level it is lowest (0.096) at +0.75 eV."]}, "run_times": {"this_property": ["Our DFT code, r²SCAN single point with density of states, 2 runs (9 atoms, 288 k-points, 1,815-point k-mesh for the density of states): 20 to 22 s each on 16 vCPUs (AMD EPYC).", "Of these, the runs added for the analysis of the shells (methods run: r²SCAN) used 5.3 vCPU-minutes.", "Of these, the runs added for the analysis of the Fermi level (methods run: r²SCAN) used 5.9 vCPU-minutes.", "A calculation may also rest on runs that weren't added for it."]}}